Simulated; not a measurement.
{"formula": "NaTb(SO4)2·H2O", "space_group": "P3_121", "property": "point defect", "of": {"defect": "Tb vacancy"}, "method": {"name": "r²SCAN supercell at one k-point, searched from several starting structures in PBEsol, corrected for its size, and set against HSE06's band edges", "program": "VASP 6.6.1, with our DFT code for the band edges and the permittivity, and pydefect 0.10.1 for the correction"}, "notes": ["Only the nearest neighbours are listed, so longer bonds may be left out.", "The remaining notes are on the crystal's structure and ground state.", "Tb is calculated as trivalent, with its 4f electrons held in the core, so their moment and levels are left out. Its PAW file is pslibrary's, regenerated with an added f projector that was set by agreement with VASP.", "Tb's filled 4f level can really lie above the anions' bands, and narrow the gap greatly.", "The gap in r²SCAN is usually too narrow, unless a real 4f level lies inside it."], "caution": "Some of these results are doubtful; see the notes after them.", "structure": {"cell": {"a": 6.848, "c": 12.687}, "sites": [["Na", "3a", 0.4733, 0, "1/3"], ["Tb", "3b", 0.4369, 0, "5/6"], ["H", "6c", 0.0425, 0.9506, 0.5432], ["S", "6c", 0.014, 0.4567, 0.4074], ["O", "3b", 0.0878, 0, "5/6"], ["O", "6c", 0.126, 0.3846, 0.9947], ["O", "6c", 0.1274, 0.6209, 0.8503], ["O", "6c", 0.1332, 0.6485, 0.3339], ["O", "6c", 0.1725, 0.414, 0.4682]], "relaxed_in": "r²SCAN", "starting_structure": "a calculated one from the Materials Project"}, "values": {"stable_charges": null, "transition_levels": null, "formation_energy_with_fermi_level_at_valence_band_top_eV": null, "formation_energy_with_fermi_level_in_mid_gap_eV": null}, "ground_state": {"method": "r²SCAN", "program": "our DFT code", "energy_above_hull_meV_per_atom": 0, "magnetic_order_without_4f_moments": "none"}, "notes_on_the_results": {"notes": ["By its imaginary polar vibration the perfect crystal would distort at 0 K, and these numbers are for the undistorted form.", "Charges from +3 to −3 were calculated, in a supercell of 135 atoms whose images lie 11.9 Å apart. There, at one mean-value k-point, away from Γ, VASP relaxed 60 defect structures with PBEsol, and then, with r²SCAN, the best at each charge that the defect held. A relaxation stops, often at its first step in the second functional, once it is predicted to gain under 4 meV more in the first or 8 meV in the second, and that gain is counted. One that runs out of steps may have up to 50 meV left. The size correction (after Kumagai and Oba) uses a static permittivity taken as 7 to 55 by axis. In our DFT code's perturbation theory with r²SCAN a polar vibration is imaginary, at 143i cm⁻¹, so the crystal has no static permittivity of its own, and that vibration is taken as real and very soft.", "The band edges are HSE06's, by our DFT code, 7.9 eV apart. Aligned by the mean electrostatic potential, HSE06's valence-band top lies 0.84 eV below r²SCAN's, and its conduction-band bottom 0.36 eV above r²SCAN's, whose gap is 6.67 eV with the supercell's settings. The 4f electrons of Tb are held in the core, so any band edge, level or trapping that they would bring is left out. Unless it is said below, a deep level stays put while those edges move, so its depth changes by that edge's shift.", "The defect's levels aren't settled, since at a charge of −1 a run didn't finish or didn't settle.", "The study goes on without counting those runs of the defect, so none of the numbers below is settled. Started from the distortion around one of the defect's states, the perfect supercell falls by 0.28 eV in PBEsol, and each state's energy may hold a gain of that kind. As the Fermi level rises through the gap, the defect's charge goes from +1 to 0, then −1, then −3. (+1/0) lies 0.74 eV above the valence-band top and 7.13 eV below the conduction-band bottom. (0/−1) lies 0.85 eV above the valence-band top and 7.01 eV below the conduction-band bottom. (−1/−3) lies 2.04 eV above the valence-band top and 5.83 eV below the conduction-band bottom. It takes more than one electron at once (negative U), and there the charge −2 lies 0.57 eV higher. But one of the defect's orbitals is on the border between those that move with their band edge and those that don't, which leaves its donor level (between 7.13 and 7.87 eV below the conduction-band bottom) unsettled.", "At a charge of −3, one H atom nearby moves 1.8 Å, and then has 1 O at 0.96 Å, while one other H atom moves 1.5 Å. At a charge of −1, one H atom nearby moves 2.5 Å, into the empty site, and then has 1 O at 1.02 Å, while one other H atom moves 2.4 Å towards the site, and two O have formed a bond of 1.45 Å. At a charge of 0, with one unpaired electron and 60% of the atoms' spin on three O, one H atom nearby moves 3.4 Å, into the empty site, and then has 1 O at 1.02 Å, while one other H atom moves 1.7 Å, and two O have formed a bond of 1.45 Å. At a charge of +1, one H atom nearby moves 3.4 Å, into the empty site, and then has 1 O at 1.01 Å, while one other H atom moves 1.7 Å, and two O have formed a bond of 1.44 Å.", "Formation energy, not settled: −1.56 eV with the Fermi level in mid-gap (4.56 eV at the valence-band top and −13.36 eV at the conduction-band bottom), under the conditions of growth that favour the defect most, with a chemical potential, counted from the element at 0 K, of −10.44 eV for Tb, in equilibrium with O₂ gas at 1000 K and 1 bar, solid (H₃O)HSO₄ from the Materials Project, solid NaHSO₄ from the Materials Project and solid NaTb(SO₄)₂ (structure by analogy). Under the conditions that favour it least, it costs 3.13 eV more. Where the energy is below zero, the defect would form until it had moved the Fermi level. The competing phases have Tb only as trivalent, so a real phase with another valence could raise the defect's least cost.", "At a charge of 0 the defect can capture an electron from the conduction-band bottom, which frees 7.01 eV. Its luminescence isn't settled, since its levels aren't, so these numbers are only for information. The atoms then rearrange, by 11.1 amu^½ Å in mass-weighted distance, and give 1.63 eV to phonons, so the emission peaks at 5.38 eV. Of that relaxation, 0.53 eV is the correction for the cell's size, mostly for the ions' polarisation beyond it. The motion and its forces are only those within the cell. An atom moves by 1.5 Å or more, so that distance is too long if a like site lies nearer. By the forces that set off that motion, the phonons' mean energy is 69 meV, and so the Huang–Rhys factor is 24. That makes the band 0.79 eV wide at half its height in the cold, and 0.85 eV at 300 K. The two states' parabolas cross 4.4 eV up, which is the classical barrier to capture without light. Any error in HSE06's gap passes into these energies.", "At a charge of +3 and −1 at least one starting structure didn't settle, or rearranged the whole cell, and is left out. At a charge of −1 or above, the vacancy's holes can bond the anions around it in many ways. So further starting structures brought those anions together, or moved one towards the empty site. The most promising new structures, if any, were also relaxed in r²SCAN, and count where it finds them clearly lower. A still lower one isn't ruled out. A real Tb ion may take a hole itself, and turn tetravalent, so a state or level that has holes on other atoms may not be real. Not every starting structure settled in the search for a distortion that traps a hole at a charge of −3, so a lower state at a charge of −2 may have been missed.", "These further numbers aren't settled. At a charge of −2 the search for a trapped hole found one that is bound by 2.96 eV, but without the hole that structure relaxes in PBEsol to 0.19 eV below the counted one at −3. The distortion that traps the hole costs 1.48 eV, so that its light would peak at 3.42 eV."], "on_the_method": {"known_error": "This sort of defect wasn't checked systematically, but donors' levels deeper than 0.1 eV were 0.4 eV from measured ones on average, and anion vacancies' 0.6 eV; formation energies were 0.5 eV off for Schottky and Frenkel pairs, nearly all in halides, and a like calculation of neutral oxygen vacancies was 0.8 eV off."}}, "run_times": {"this_property": ["Our DFT code, r²SCAN single point (45 atoms, 36 k-points): 31 s on 4 vCPUs (Intel Xeon Platinum 8488C).", "Our DFT code, HSE06 single point with band energies (45 atoms, 18 k-points, bands at 1 k-point): 2.6 min on 16 vCPUs (AMD EPYC).", "Our DFT code, r²SCAN single point with band energies (45 atoms, 75 k-points, bands at 4 k-points): 14 s on 16 vCPUs (AMD EPYC).", "Our DFT code, r²SCAN DFPT Γ-point phonons, permittivity and Born charges with their ground state (45 atoms, 36 k-points): 28 min on 16 vCPUs (AMD EPYC).", "pydefect, finite-size charge corrections, 80 runs: 2 to 5 s each on 4 vCPUs, summing to 4.5 min.", "Its runs, timed or not, include those on the perfect crystal, and any on an element, but not those behind its hull of competing phases."]}}